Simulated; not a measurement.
{"conductor": "NiSi (MnP type)", "space_group": "Pnma", "boundary": "(011) twin boundary", "disorientation_deg": 62, "guest": "P in place of Ni", "series": ["The resistance that guests add to the (011) twin boundary of NiSi (MnP type)", "The resistance that P adds to conductors' grain boundaries"], "method": "Landauer transmission at zero bias between two semi-infinite perfect crystals, from plane-wave PAW DFT in our DFT code, in r²SCAN, PBEsol and LAK (the meta-GGA of Lebeda, Aschebrock and Kümmel), all on one structure. The junction's potential comes from a slab of 140 atoms, with about 15 Å or more of each crystal, k-points that span 38 Å or more, a Gaussian smearing of 0.1 eV and no search for lower electronic states. Each crystal's potential comes from a bulk run of its own. The plane waves fade out smoothly around 480 eV in r²SCAN, 360 eV in PBEsol and 570 eV in LAK. The conductance per area, G, is averaged over the electrons' energies at 300 K, with the atoms at rest, and is summed over 1,096 inequivalent k-points in r²SCAN, which the program refined. With G₁ and G₂ the perfect crystals' ballistic conductances, the specific resistance is 1/G − (1/G₁ + 1/G₂)/2, a formula that takes the arriving electrons' directions to be randomised. 1 fΩ m² is 10⁻¹⁵ Ω m². Those sizes and methods are of the cell with 3.01 guests per nm². The clean boundary has the same cutoffs, in its own repeat.", "structure_found_by": "The clean boundary is flat, ordered and at 0 K. 854 trials on interatomic potentials, ranked by the learned potential PET-MAD, proposed its forms, at the crystal's own composition. r²SCAN relaxed the best in a periodic bicrystal, whose boundaries are about 14 Å apart, and this is the lowest that ended soundly, or the simplest that ties with it. It was then set between two perfect crystals at r²SCAN's lattice, which were held at the offset of that bicrystal's grains, and r²SCAN relaxed the 20 Å between them again, in a slab with about 7 Å or more of each. At 1.51 guests per nm², a learned potential proposed the guest's sites, r²SCAN relaxed 4 of them, and the lowest sound one was taken. Each denser cell starts from that site in a smaller repeat, with no new search, so it needn't be the lowest form at its coverage, and whether it would form wasn't calculated. Every cell was relaxed as a bicrystal with guests at one of its two boundaries, whose grains could part and slide, and then between perfect crystals as the clean one was. The guests are an ordered array, and not a random one. The dilute guest had no moment over 0.1 μB, so no cell has spin.", "tests": "On 15 ordered grain boundaries in 11 conductors, 25 Å of each crystal in the slab changed the resistance by at most 0.5%. Relaxing a region about 10 Å thicker around each of those boundaries changed its resistance by at most 2%. As a second code, SIESTA with TBtrans repeated 200 of our smaller ordered boundaries in PBEsol, on the same structures and by the same formula. Of those, 95 had a guest, and 183 were drawn at random. It gave no result on 2 more. Our DFT code's whole resistance differed from SIESTA's by a median 1.3%, and by at most 20%. In seven null tests, in which the guest was the host's own atom in a shaken supercell, the resistance came within 1.5% of the clean boundary's, and our margin for a real change is twice that. Without the refined run, what the guests add in the main method moved by a median 0.2% of the clean boundary's resistance, and by at most 3%, in 51 cells of 19 cases. A null test at copper's coherent twin was then 3.6% off, so without that run the margin is 7% at a boundary that reflects under a tenth.", "lab_check": "We found no usable measurement of what a known amount of an impurity adds to a boundary's resistance. On elemental metals' clean boundaries this method missed its lab check, as in earlier studies, since real polycrystals resisted up to several times as much.", "the_dilute_site": {"about": "In r²SCAN, PBEsol and RPBE, on r²SCAN's structures, scaled to each method's lattice, at a fixed length and at 0 K. A negative energy favours the boundary over the guest's lowest such site in the bulk. In 20 tests, twice the area moved such an energy by about 0.04 eV on average (3 to 6% of the mean size), and by 0.2 eV at most. The lab check above isn't of these energies.", "sort": "in place of Ni", "distance_from_the_boundary's_plane_A": 2.93}, "by_coverage": [{"guests_per_nm2": 1.51, "guests'_spacing_along_their_rows_and_between_those_A": [8.3, 8.0], "doubts": ["Some of these results are doubtful; see the notes after them."], "results": {"r²SCAN": {"specific_resistance_fOhm_m2": 1.89, "conductance_per_fOhm_m2": 0.273, "perfect_crystal's_ballistic_conductance_per_fOhm_m2": 0.563, "percent_of_channels_reflected": 51.5, "program's_estimate_of_the_k_sum's_error_in_the_conductance_percent": 0.8}, "PBEsol": {"specific_resistance_fOhm_m2": 1.81, "conductance_per_fOhm_m2": 0.2804, "perfect_crystal's_ballistic_conductance_per_fOhm_m2": 0.57, "percent_of_channels_reflected": 50.8, "program's_estimate_of_the_k_sum's_error_in_the_conductance_percent": 0.8}, "LAK": {"specific_resistance_fOhm_m2": 1.94, "conductance_per_fOhm_m2": 0.2683, "perfect_crystal's_ballistic_conductance_per_fOhm_m2": 0.559, "percent_of_channels_reflected": 52.0, "program's_estimate_of_the_k_sum's_error_in_the_conductance_percent": 0.7}}, "clean_boundary's_specific_resistance_fOhm_m2": {"r²SCAN": 1.84, "PBEsol": 1.78, "LAK": 1.89}, "added_resistance_fOhm_m2": {"r²SCAN": 0.05, "PBEsol": 0.03, "LAK": 0.05}, "added_as_percent_of_the_clean": {"r²SCAN": 3, "PBEsol": 2, "LAK": 3}, "agreement": "The change is within our margin of 3% in every method.", "in_r²SCAN": {"guest's_neighbours_within_1.25_times_its_shortest_bonds_A": {"Si": [2.26, 2.28, 2.32, 2.43, 2.66, 2.7], "Ni": [2.38, 2.48]}, "widening_over_the_clean_boundary_A": 0.12, "grains'_slide_from_the_start_A": 0.05, "largest_change_in_a_distance_under_3.5_A_from_the_start_A": 0.03, "guest's_Bader_charge_e": -1.45}, "notes_on_the_results": {"doubts": ["In r²SCAN and PBEsol and LAK this cell or the clean one lacks the second, refined self-consistent run, so their difference is less sure."]}}, {"guests_per_nm2": 3.01, "guests'_spacing_along_their_rows_and_between_those_A": [5.1, 6.5], "doubts": ["Some of these results are doubtful; see the notes after them."], "results": {"r²SCAN": {"specific_resistance_fOhm_m2": 2.15, "conductance_per_fOhm_m2": 0.2546, "perfect_crystal's_ballistic_conductance_per_fOhm_m2": 0.563, "percent_of_channels_reflected": 54.8, "program's_estimate_of_the_k_sum's_error_in_the_conductance_percent": 0.6}, "PBEsol": {"specific_resistance_fOhm_m2": 2.03, "conductance_per_fOhm_m2": 0.2641, "perfect_crystal's_ballistic_conductance_per_fOhm_m2": 0.57, "percent_of_channels_reflected": 53.6, "program's_estimate_of_the_k_sum's_error_in_the_conductance_percent": 0.7}, "LAK": {"specific_resistance_fOhm_m2": 2.26, "conductance_per_fOhm_m2": 0.2471, "perfect_crystal's_ballistic_conductance_per_fOhm_m2": 0.559, "percent_of_channels_reflected": 55.8, "program's_estimate_of_the_k_sum's_error_in_the_conductance_percent": 0.7}}, "clean_boundary's_specific_resistance_fOhm_m2": {"r²SCAN": 1.84, "PBEsol": 1.78, "LAK": 1.89}, "added_resistance_fOhm_m2": {"r²SCAN": 0.31, "PBEsol": 0.25, "LAK": 0.37}, "added_as_percent_of_the_clean": {"r²SCAN": 17, "PBEsol": 14, "LAK": 20}, "agreement": "All 3 methods with a value have it raise the resistance, by 14% to 20%.", "in_r²SCAN": {"guest's_neighbours_within_1.25_times_its_shortest_bonds_A": {"Si": [2.26, 2.28, 2.35, 2.55, 2.73], "Ni": [2.35, 2.79]}, "widening_over_the_clean_boundary_A": 0.35, "grains'_slide_from_the_start_A": 0.08, "largest_change_in_a_distance_under_3.5_A_from_the_start_A": 0.89, "guest's_Bader_charge_e": -1.29}, "notes_on_the_results": {"doubts": ["From its start at the searched site the grains slid by 0.1 Å, and neighbours' distances changed by up to 0.9 Å. So the boundary has changed its form, and the added resistance includes that.", "In r²SCAN and PBEsol and LAK this cell or the clean one lacks the second, refined self-consistent run, so their difference is less sure."]}}], "the_boundary": {"about": "In r²SCAN, for the clean boundary in the periodic bicrystal. A bond joins unlike atoms within 2.94 Å. An atom is disturbed if its neighbours lie, as a root mean square, over a tenth of the shortest bond from their places in either grain.", "lattice_constants_A": [5.111, 3.345, 5.569], "energy_J_m2": 0.279, "excess_volume_A3_per_A2": 0.04, "repeat's_area_A2": 33.2, "the_boundary's_plane_is": "a glide plane", "disturbed_atoms_per_nm2": 12.0, "net_bonds_missing_per_nm2": 0.0, "shortest_distances_A": {"bicrystal": {"Ni–Ni": 2.6, "Ni–Si": 2.22, "Si–Si": 2.59}, "bulk": {"Ni–Ni": 2.64, "Ni–Si": 2.26, "Si–Si": 2.65}}}, "structure_at_3.01_guests_per_nm2": {"guest's_place_among_the_atoms_between_counted_from_0": 19, "repeat_in_the_plane_A": [[5.111, 0.0, 0.0], [0.0, 6.4961, 0.0]], "lower_crystal": {"fills_the_heights_below_A": 4.283, "vectors_A": [[5.111, 0.0, 0.0], [0.0, 6.4961, 0.0], [0.0, 1.7221, 2.8673]], "atoms_A": [["Ni", -1.25, 1.098, 8.409], ["Ni", 1.227, 4.346, 8.409], ["Ni", 3.783, 3.763, 8.759], ["Ni", 1.306, 0.515, 8.759], ["Si", -0.375, 3.989, 6.672], ["Si", 0.352, 2.463, 9.54], ["Si", 2.908, 0.872, 10.495], ["Si", 2.18, 2.398, 7.628]]}, "atoms_between_A": [["Si", 2.907, 3.91, 4.76], ["Si", 2.176, 0.65, 4.768], ["Ni", 3.863, 5.853, 5.56], ["Ni", 1.231, 2.599, 5.544], ["Ni", 3.778, 2.01, 5.883], ["Ni", 1.313, 5.266, 5.886], ["Si", 0.32, 0.718, 6.697], ["Si", 4.737, 3.96, 6.63], ["Si", 2.187, 2.281, 7.623], ["Si", 2.916, 5.608, 7.663], ["Ni", 1.242, 4.23, 8.369], ["Ni", 3.846, 1.025, 8.596], ["Ni", 3.82, 3.629, 8.7], ["Ni", 1.291, 0.431, 8.738], ["Si", 4.761, 5.571, 9.462], ["Si", 0.383, 2.398, 9.657], ["Si", 2.362, 3.946, 10.361], ["Si", 2.259, 0.986, 10.693], ["Ni", 3.889, 2.429, 11.333], ["P", 3.958, 5.798, 11.58], ["Ni", 1.628, 5.566, 11.747], ["Ni", 1.329, 2.725, 11.938], ["Si", 0.231, 0.838, 12.702], ["Si", 4.825, 4.065, 12.751], ["Si", 3.017, 2.522, 13.592], ["Si", 2.262, 5.842, 13.871], ["Ni", 1.319, 3.842, 14.47], ["Ni", 3.952, 0.656, 14.591], ["Ni", 3.869, 4.423, 14.837], ["Ni", 1.384, 1.242, 14.827], ["Si", 0.415, 5.768, 15.623], ["Si", 4.81, 2.517, 15.667], ["Si", 2.267, 4.126, 16.572], ["Si", 2.975, 0.913, 16.628], ["Ni", 3.938, 5.437, 17.382], ["Ni", 1.302, 2.208, 17.395], ["Ni", 1.384, 6.019, 17.714], ["Ni", 3.862, 2.79, 17.759], ["Si", 4.821, 0.829, 18.51], ["Si", 0.44, 4.088, 18.517], ["Si", 2.981, 5.681, 19.465], ["Si", 2.26, 2.44, 19.48], ["Ni", 1.307, 0.487, 20.247], ["Ni", 3.943, 3.742, 20.251], ["Ni", 3.864, 1.068, 20.598], ["Ni", 1.387, 4.318, 20.61], ["Si", 0.431, 2.37, 21.383], ["Si", 4.819, 5.621, 21.383], ["Si", 2.262, 0.716, 22.335], ["Si", 2.992, 3.967, 22.339], ["Ni", 1.311, 5.266, 23.126], ["Ni", 3.942, 2.019, 23.121], ["Ni", 1.387, 2.601, 23.467], ["Ni", 3.866, 5.852, 23.466], ["Si", 4.818, 3.904, 24.248], ["Si", 0.436, 0.656, 24.249]], "upper_crystal": {"fills_the_heights_above_A": 24.728, "vectors_A": [[-5.111, 0.0, 0.0], [0.0, -6.4961, 0.0], [0.0, -1.7221, 2.8673]], "atoms_A": [["Ni", 6.423, 7.009, 20.252], ["Ni", 3.946, 3.761, 20.252], ["Ni", 1.39, 4.344, 20.602], ["Ni", 3.867, 7.592, 20.602], ["Si", 5.548, 4.118, 18.516], ["Si", 4.82, 5.644, 21.383], ["Si", 2.265, 7.235, 22.338], ["Si", 2.993, 5.709, 19.471]]}}, "run_times": ["r²SCAN relaxation between two leads, in our DFT code (96 atoms): 15 s on one H200.", "r²SCAN relaxation of a bicrystal and its third vector, in our DFT code, 4 runs (80 to 160 atoms): 22 to 347 s each on 32 vCPUs (AMD EPYC, AMD EPYC 9755).", "r²SCAN relaxation between two leads, in our DFT code, 2 runs (96 to 192 atoms): 258 to 424 s each on 32 vCPUs (AMD EPYC 9755).", "r²SCAN transmission in our DFT code, 3 runs (140 to 280 atoms): 1,315 to 6,519 s each on 32 vCPUs (AMD EPYC, AMD EPYC 9755).", "PBEsol transmission in our DFT code, 3 runs (140 to 280 atoms): 1,301 to 9,537 s each on 32 vCPUs (AMD EPYC 9755).", "LAK transmission in our DFT code, 2 runs (140 to 280 atoms): 3,486 to 12,083 s each on 32 vCPUs (AMD EPYC, AMD EPYC 9755).", "LAK transmission in our DFT code (140 atoms): 76 s on one H100."]}